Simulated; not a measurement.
{"formula": "Tb3InS6", "space_group": "Pnnm", "property": "surface energy and band edges", "of": {"face": "(1 1 0)", "terminations": ["half a plane of In2S4, with S at 1.10 Å beneath it as cut", "half a plane of In2S4, with S at 1.10 Å beneath it as cut"]}, "method": {"name": "r²SCAN on a slab, with HSE06 for the band edges that are marked so", "program": "our DFT code", "known_error": "In our tests on ten faces, ionisation energies were on average 0.4 eV off in HSE06 and 0.8 in r²SCAN, and up to 1.1 and 1.7 too low (MgO), and seven faces' affinities 0.3 and 0.4 eV off on average, and up to 0.9 and 1.2; the surface energy is untested."}, "notes": ["The band edges are the crystal's own, and leave out the face's states in the gap, which either side may hold.", "The cut leaves half of one plane on each side, and a face that ends in a whole plane can have very different values.", "The cut breaks 12.2 Tb–S (2.73 to 3.05 Å) and 3.6 In–S (2.45 to 2.72 Å) bonds per nm², for the two new faces together.", "The slab's two sides end in the same planes, but their atoms may lie differently, so its energy and stress are their means, and any pair of numbers has one for each.", "The band edges leave out the 4f levels of Tb, which may really lie in the gap and set the ionisation energy or the affinity.", "The slab is bare and stoichiometric. A learned potential (PET-OMat) chose its cut and starting positions, from which r²SCAN relaxed it, with its middle held. A reconstruction may have been missed.", "The remaining notes are on the crystal's structure and ground state.", "Tb is calculated as trivalent, with its 4f electrons held in the core, so their moment and levels are left out. Its PAW file is pslibrary's, regenerated with an added f projector that was set by agreement with VASP.", "The gap in r²SCAN is typically 20 to 30% too narrow, by our tests."], "caution": "Some of these results are doubtful; see the notes after them.", "values": {"mean_surface_energy_J_per_m2": 0.69, "ionisation_energy_eV": [6.34, 6.65], "electron_affinity_eV": [5.02, 5.34], "ionisation_energy_hse06_eV": [6.66, 7.01], "electron_affinity_hse06_eV": [4.89, 5.23], "filled_surface_states_above_valence_top_eV": 0.87, "mean_tensile_surface_stress_averaged_over_directions_N_per_m": 0.5, "outer_atoms_move_out_from_slab_middle_A": [{"S": 0.16, "In": -0.34}, {"S": {"least": -0.14, "greatest": 0.92}, "In": 0.04}]}, "structure": {"cell": {"a": 13.525, "b": 16.493, "c": 3.856}, "sites": [["Tb", "4g", 0.2489, 0.1068, 0], ["Tb", "4g", 0.3106, 0.8539, 0], ["Tb", "4g", 0.4606, 0.2759, 0], ["In", "2a", 0, 0, 0], ["In", "2c", 0, 0.5, 0], ["S", "4g", 0.1122, 0.2536, 0], ["S", "4g", 0.1118, 0.8829, 0], ["S", "4g", 0.182, 0.7132, 0], ["S", "4g", 0.1917, 0.4796, 0], ["S", "4g", 0.4041, 0.5859, 0], ["S", "4g", 0.4798, 0.1046, 0]], "relaxed_in": "r²SCAN", "starting_structure": "a calculated one from the Materials Project", "slab": {"atoms": 80, "thickness_A": 20.9, "surface_cell": {"a": 3.86, "b": 21.33, "gamma": 90.0}}}, "ground_state": {"method": "r²SCAN", "program": "our DFT code", "energy_above_hull_meV_per_atom": 0, "magnetic_order_without_4f_moments": "none"}, "notes_on_the_results": {"notes": ["Relaxing moves S atoms by up to 2.3 Å, so the values are of a face that has rearranged, and may no longer end as it was cut.", "The remaining notes are on the crystal's structure and ground state.", "The crystal's relaxation began in space group P2_12_12 with 40 atoms in the primitive cell, and ended within 0.03 Å of the higher symmetry of space group Pnnm."]}, "run_times": {"this_property": ["The learned potential PET-OMat, first guess at the structure, which DFT may not use (40 atoms): 9 s on 4 vCPUs (AMD EPYC).", "The learned potential PET-OMat, screening and relaxations of candidate slabs, 4 runs: from 2.2 min (at most 200 atoms, 1 face) to 9.2 min (at most 128 atoms, 10 faces) on 16 vCPUs, summing to 17 min.", "Our DFT code, r²SCAN relaxation in a fixed cell, 8 runs (cell with vacuum): from 17 s (40 atoms, 5 k-points, 5 steps) to 8.4 min (160 atoms, 6 k-points, 5 steps) on 16 vCPUs, summing to 18 min.", "Our DFT code, r²SCAN single point, 21 runs: from 14 s (40 atoms, 10 k-points, cell with vacuum) to 10 min (80 atoms, 45 k-points, cell with vacuum) on 16 vCPUs, summing to 38 min.", "Our DFT code, r²SCAN single point, 2 runs (40 atoms): 61 s (4 k-points, cell with vacuum) and 76 s (18 k-points) on 4 vCPUs (Intel Xeon).", "Our DFT code, r²SCAN single point with band energies, 5 runs: from 14 s (40 atoms, 24 k-points, bands at 1 k-point) to 7.7 min (160 atoms, 12 k-points, bands at 14 k-points, cell with vacuum) on 16 vCPUs, summing to 16 min.", "Our DFT code, r²SCAN single point with band energies (40 atoms, 10 k-points, bands at 1 k-point): 44 s on 4 vCPUs (Intel Xeon).", "Our DFT code, HSE06 single point with band energies (40 atoms, 10 k-points, bands at 2 k-points): 4.7 min on 32 vCPUs (Intel Xeon).", "Our DFT code, HSE06 single point, 3 runs (40 atoms, cell with vacuum): from 9.8 min (4 k-points) to 20 min (5 k-points) on 16 vCPUs, summing to 50 min.", "Our DFT code, HSE06 single point (80 atoms, 6 k-points, cell with vacuum): 2.7 h on 32 vCPUs (Intel Xeon).", "Together these used 126 vCPU-hours.", "These runs were for 5 cuts of its faces together."]}}